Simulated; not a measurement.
{"material": "amorphous Al₀.₈Zn₀.₂O₁.₄ on 4H-SiC", "family": "amorphous insulators on GaN and silicon carbide", "design": {"channel": "4H-SiC", "host": "Al", "guest": "Zn", "share": 0.2, "nitrogen": 0}, "what": "one cell of amorphous Al₀.₈Zn₀.₂O₁.₄", "formula": "Al44Zn11O77", "method": "Quenched from the melt with the learned potential PET-MAD, which also gave the vibrations, and relaxed with its cell in r²SCAN (our DFT code). The gap with vibrations is from one snapshot, so its difference from the gap at rest is noisy. A gap is at Γ. It passes over one filled level for every 20 anions, and up to as many empty ones that are spread over fewer than ten atoms. Our DFT code is version 0.2.0, and VASP is version 6.6.1, in our patched build r10. PET-MAD gives forces in two ways, as the gradient of its energy and by a quicker direct prediction, which needn't agree with it. This cell was quenched with the gradient, and the glasses in the method's own check against measurements with the direct forces. The optical permittivity is from r²SCAN in VASP.", "check_against_measurements": {"summary": "Barriers for holes were compared with 18 photoemission values from three groups, mostly of simple oxides on GaN. A change of insulator within one group's values was 0.63 eV off, against 1.03 eV for predicting no change, but among the metal oxides alone it was hardly better than predicting no change. Barriers for electrons failed the same check (1.6 eV off, no better than no change), and oxynitrides, the interface's own dipole and the other properties are unchecked.", "properties": {"barrier for holes": {"bar": "missed, with an error in a change of 0.63 eV, where 0.5 was allowed and predicting no change gives 1.03", "least_change_taken_as_resolved": "0.65 eV"}}, "failed": {"barrier for electrons": "an error in a change of 1.63 eV, against a bar of 0.50 and 1.60 for predicting no change"}}, "known_limit": "Against 12 measured cases on GaN and SiC, ten of this method's conduction edges were within about 0.8 eV, as often high as low. MgO's was about 3 eV too low, and that of an oxide of Al and Ti 1.5 eV too high. So a change in the barrier for electrons between insulators was no better than predicting none.", "caveats": ["By our own rule, a cell is partly crystallised if its cations' strongest Bragg peak is over half a perfect crystal's. Glassy ones have 0.15 to 0.4 of it, and some lie between.", "The hybrid's gaps of these glasses can miss those of real films by about 2 eV either way. Silica's is 9.9 eV against a measured 8.9 (Afanas'ev and Stesmans, 2000), and MgO's barriers on GaN are 2.3 eV for holes and 0.1 for electrons, against a measured 1.2 and 2.8 (Supardan and colleagues, 2019)."], "quench_ps": 14.4, "partly_crystallised": false, "density_g_cm3": 3.264, "optical_permittivity_zz": 2.786, "gap_ev": {"r2scan": 3.548, "hse06": 4.699, "dielectric_dependent_pbe0": 6.539, "dielectric_dependent_pbe0_with_vibrations": 6.33}, "cations": {"Al": {"anions_around": 4.318, "median_bond_angstrom": 1.787}, "Zn": {"anions_around": 3.909, "median_bond_angstrom": 1.997}}, "largest_force_left_ev_angstrom": 0.03, "structure_from_learned_potential": {"lattice_angstrom": [[11.721, 0.0, 0.0], [0.0, 11.721, 0.0], [0.0, 0.0, 11.721]], "sites_fractional": [["O", 0.0359, 0.9451, 0.3238], ["Al", 0.8752, 0.9918, 0.0351], ["Al", 0.3453, 0.6031, 0.5869], ["Zn", 0.8493, 0.4775, 0.5256], ["O", 0.4854, 0.0077, 0.0626], ["O", 0.0815, 0.8042, 0.9085], ["O", 0.8053, 0.5865, 0.3812], ["O", 0.3909, 0.0069, 0.2933], ["Al", 0.0763, 0.6166, 0.4224], ["O", 0.0578, 0.2557, 0.0166], ["Al", 0.1115, 0.2525, 0.1617], ["O", 0.6797, 0.4341, 0.561], ["O", 0.3352, 0.732, 0.6649], ["Zn", 0.185, 0.3925, 0.6576], ["O", 0.2641, 0.9662, 0.9886], ["O", 0.7034, 0.2149, 0.4869], ["O", 0.0745, 0.3636, 0.2582], ["Zn", 0.6925, 0.0622, 0.4086], ["Al", 0.0596, 0.3851, 0.4137], ["O", 0.4048, 0.4731, 0.0298], ["O", 0.6672, 0.7824, 0.8529], ["O", 0.2591, 0.2201, 0.1884], ["Zn", 0.1252, 0.3888, 0.9261], ["O", 0.4431, 0.8369, 0.8424], ["O", 0.0162, 0.5311, 0.5346], ["Al", 0.4281, 0.2446, 0.737], ["O", 0.4879, 0.3559, 0.8296], ["O", 0.6772, 0.0274, 0.7738], ["Al", 0.7497, 0.9038, 0.8166], ["Al", 0.6658, 0.5321, 0.3515], ["Al", 0.741, 0.8702, 0.2351], ["Al", 0.5053, 0.4931, 0.7769], ["O", 0.8652, 0.1182, 0.9443], ["O", 0.444, 0.7198, 0.0686], ["Al", 0.0166, 0.133, 0.9513], ["O", 0.5504, 0.1956, 0.6612], ["Al", 0.6088, 0.5693, 0.6035], ["Al", 0.4939, 0.3614, 0.9824], ["O", 0.329, 0.2969, 0.6407], ["Al", 0.2472, 0.2205, 0.5369], ["O", 0.403, 0.2591, 0.0322], ["O", 0.1256, 0.305, 0.522], ["Al", 0.2432, 0.727, 0.2515], ["Al", 0.4841, 0.6893, 0.3785], ["Al", 0.7722, 0.4388, 0.7801], ["O", 0.1779, 0.4906, 0.4081], ["O", 0.246, 0.5813, 0.2168], ["Zn", 0.3697, 0.1033, 0.9862], ["O", 0.2199, 0.9131, 0.7474], ["Al", 0.9406, 0.0543, 0.276], ["O", 0.8503, 0.9737, 0.1794], ["O", 0.4413, 0.9764, 0.6541], ["O", 0.8577, 0.7547, 0.2531], ["Al", 0.79, 0.2801, 0.3808], ["O", 0.2174, 0.5506, 0.6518], ["Al", 0.0131, 0.5534, 0.6879], ["Zn", 0.1148, 0.9589, 0.1602], ["Al", 0.1112, 0.5022, 0.1822], ["Al", 0.9547, 0.7679, 0.8342], ["Al", 0.8286, 0.7396, 0.4102], ["O", 0.8196, 0.515, 0.1497], ["Al", 0.726, 0.4792, 0.0431], ["O", 0.3475, 0.1524, 0.8229], ["O", 0.7918, 0.7763, 0.5581], ["O", 0.6187, 0.3746, 0.062], ["O", 0.196, 0.1117, 0.6289], ["O", 0.8384, 0.143, 0.3364], ["O", 0.4627, 0.5201, 0.6376], ["O", 0.0268, 0.9914, 0.0158], ["Al", 0.9319, 0.8083, 0.6101], ["Al", 0.3859, 0.6124, 0.9833], ["O", 0.326, 0.1889, 0.425], ["O", 0.674, 0.7984, 0.118], ["O", 0.1508, 0.3044, 0.7905], ["O", 0.4925, 0.8208, 0.4601], ["Al", 0.2059, 0.1683, 0.7703], ["O", 0.1707, 0.7986, 0.1409], ["O", 0.052, 0.5937, 0.0693], ["O", 0.2507, 0.6591, 0.9425], ["O", 0.5874, 0.723, 0.6475], ["O", 0.6571, 0.6126, 0.0185], ["O", 0.8763, 0.4931, 0.6931], ["O", 0.6843, 0.3845, 0.3192], ["O", 0.189, 0.4076, 0.0821], ["O", 0.4643, 0.6121, 0.8528], ["Al", 0.3076, 0.5013, 0.3347], ["O", 0.9766, 0.7436, 0.4619], ["Al", 0.091, 0.8575, 0.4301], ["O", 0.6491, 0.5242, 0.7557], ["Al", 0.1535, 0.9432, 0.8908], ["Al", 0.5181, 0.0372, 0.2036], ["O", 0.3762, 0.7759, 0.2964], ["O", 0.7425, 0.2939, 0.7398], ["O", 0.8114, 0.4425, 0.9243], ["O", 0.5668, 0.6155, 0.2589], ["Al", 0.3243, 0.3538, 0.1238], ["O", 0.7031, 0.8185, 0.3768], ["O", 0.0185, 0.5741, 0.2879], ["O", 0.4988, 0.1831, 0.2406], ["O", 0.0435, 0.9103, 0.5711], ["O", 0.3748, 0.5937, 0.4358], ["Zn", 0.4097, 0.874, 0.0037], ["Al", 0.5731, 0.0409, 0.6567], ["Al", 0.3648, 0.8709, 0.7212], ["O", 0.0663, 0.5245, 0.8305], ["Al", 0.6636, 0.2887, 0.6071], ["O", 0.0489, 0.1213, 0.2001], ["Al", 0.5412, 0.7345, 0.7924], ["Al", 0.7402, 0.7464, 0.9833], ["Al", 0.1334, 0.7117, 0.0219], ["O", 0.6437, 0.9913, 0.2645], ["O", 0.9075, 0.3593, 0.4253], ["O", 0.8713, 0.6885, 0.9279], ["Al", 0.3558, 0.1605, 0.2896], ["Al", 0.5767, 0.6839, 0.1262], ["O", 0.1664, 0.7332, 0.3806], ["O", 0.6509, 0.976, 0.5462], ["Al", 0.6386, 0.8237, 0.5227], ["O", 0.003, 0.7043, 0.7034], ["Zn", 0.9448, 0.5406, 0.9515], ["Zn", 0.7622, 0.161, 0.8272], ["Zn", 0.5552, 0.3339, 0.2282], ["O", 0.3892, 0.4011, 0.2573], ["Al", 0.3741, 0.8967, 0.3971], ["Al", 0.8825, 0.6077, 0.2412], ["O", 0.8011, 0.8941, 0.9587], ["O", 0.1047, 0.0817, 0.8413], ["Zn", 0.2209, 0.6548, 0.7815], ["Al", 0.1773, 0.9662, 0.6097], ["O", 0.5969, 0.6127, 0.4601], ["O", 0.8815, 0.8718, 0.7496], ["O", 0.2427, 0.9179, 0.4786]]}, "structure_after_r2scan": {"lattice_angstrom": [[11.74, 0.084, 0.001], [0.084, 11.637, 0.151], [0.001, 0.151, 11.687]], "sites_fractional": [["O", 0.0381, 0.9436, 0.3215], ["Al", 0.8741, 0.9934, 0.0313], ["Al", 0.3462, 0.6071, 0.5884], ["Zn", 0.8612, 0.4761, 0.5261], ["O", 0.4832, 0.0072, 0.0595], ["O", 0.0792, 0.8055, 0.9085], ["O", 0.8049, 0.5807, 0.3853], ["O", 0.39, 0.0067, 0.2878], ["Al", 0.0782, 0.6122, 0.4269], ["O", 0.06, 0.2575, 0.009], ["Al", 0.1146, 0.2535, 0.1535], ["O", 0.6707, 0.4428, 0.5414], ["O", 0.3352, 0.7371, 0.6636], ["Zn", 0.179, 0.3968, 0.6382], ["O", 0.2563, 0.9694, 0.9935], ["O", 0.7081, 0.2146, 0.4858], ["O", 0.0734, 0.3604, 0.2515], ["Zn", 0.6952, 0.0597, 0.4044], ["Al", 0.0627, 0.377, 0.4027], ["O", 0.4066, 0.4701, 0.0323], ["O", 0.6626, 0.7837, 0.8607], ["O", 0.2598, 0.2203, 0.1912], ["Zn", 0.126, 0.3904, 0.9193], ["O", 0.4354, 0.8369, 0.8468], ["O", 0.0248, 0.5305, 0.5469], ["Al", 0.4263, 0.2476, 0.7347], ["O", 0.4878, 0.3544, 0.8304], ["O", 0.6725, 0.0295, 0.7725], ["Al", 0.7448, 0.9039, 0.8181], ["Al", 0.6635, 0.5216, 0.3807], ["Al", 0.7425, 0.871, 0.233], ["Al", 0.5062, 0.4937, 0.7785], ["O", 0.8622, 0.123, 0.9402], ["O", 0.4447, 0.7159, 0.0731], ["Al", 0.0133, 0.1373, 0.9451], ["O", 0.5487, 0.2008, 0.6567], ["Al", 0.6095, 0.5804, 0.6091], ["Al", 0.4956, 0.3573, 0.9842], ["O", 0.3274, 0.2991, 0.6353], ["Al", 0.2537, 0.2164, 0.5333], ["O", 0.4018, 0.257, 0.0322], ["O", 0.1281, 0.2945, 0.5106], ["Al", 0.2425, 0.7266, 0.2532], ["Al", 0.4837, 0.6925, 0.3801], ["Al", 0.7729, 0.436, 0.7824], ["O", 0.1804, 0.4838, 0.4095], ["O", 0.2464, 0.5802, 0.2191], ["Zn", 0.3655, 0.1042, 0.9839], ["O", 0.2164, 0.9129, 0.7486], ["Al", 0.9444, 0.0523, 0.2698], ["O", 0.8525, 0.9724, 0.1766], ["O", 0.4398, 0.9816, 0.6565], ["O", 0.8547, 0.7469, 0.2514], ["Al", 0.7953, 0.278, 0.3786], ["O", 0.2235, 0.5518, 0.6567], ["Al", 0.0073, 0.5549, 0.6974], ["Zn", 0.1255, 0.9645, 0.1489], ["Al", 0.1131, 0.5019, 0.1827], ["Al", 0.9518, 0.7686, 0.8375], ["Al", 0.8288, 0.736, 0.4105], ["O", 0.8382, 0.507, 0.1405], ["Al", 0.7291, 0.4722, 0.048], ["O", 0.3424, 0.1574, 0.8216], ["O", 0.7905, 0.7676, 0.5604], ["O", 0.6202, 0.3694, 0.0641], ["O", 0.1976, 0.1102, 0.6273], ["O", 0.8426, 0.1419, 0.332], ["O", 0.4657, 0.526, 0.6393], ["O", 0.0241, 0.9925, 0.0088], ["Al", 0.9278, 0.8075, 0.6107], ["Al", 0.387, 0.6119, 0.9864], ["O", 0.3414, 0.181, 0.4295], ["O", 0.6698, 0.7969, 0.1223], ["O", 0.1438, 0.3108, 0.7782], ["O", 0.4922, 0.8259, 0.4577], ["Al", 0.2023, 0.1739, 0.7644], ["O", 0.1724, 0.7989, 0.1397], ["O", 0.0543, 0.5977, 0.074], ["O", 0.252, 0.66, 0.9424], ["O", 0.5857, 0.7309, 0.6557], ["O", 0.6602, 0.6088, 0.0291], ["O", 0.8719, 0.494, 0.6914], ["O", 0.6887, 0.3838, 0.3168], ["O", 0.1896, 0.4066, 0.0805], ["O", 0.4687, 0.6113, 0.8573], ["Al", 0.3109, 0.4991, 0.3377], ["O", 0.9757, 0.7415, 0.4629], ["Al", 0.0897, 0.855, 0.4307], ["O", 0.6499, 0.5204, 0.7522], ["Al", 0.1486, 0.9463, 0.8905], ["Al", 0.5182, 0.0378, 0.1996], ["O", 0.3732, 0.7772, 0.2979], ["O", 0.7413, 0.2971, 0.7304], ["O", 0.8097, 0.437, 0.9256], ["O", 0.5662, 0.6093, 0.27], ["Al", 0.3261, 0.3539, 0.1243], ["O", 0.7109, 0.828, 0.3786], ["O", 0.0179, 0.5663, 0.2953], ["O", 0.5003, 0.1835, 0.238], ["O", 0.0402, 0.9089, 0.5706], ["O", 0.378, 0.5915, 0.4377], ["Zn", 0.4066, 0.8732, 0.0086], ["Al", 0.5714, 0.0439, 0.6526], ["Al", 0.3625, 0.8747, 0.7218], ["O", 0.0585, 0.5267, 0.839], ["Al", 0.6608, 0.2937, 0.5987], ["O", 0.0516, 0.1204, 0.1908], ["Al", 0.5382, 0.7386, 0.7991], ["Al", 0.7383, 0.7462, 0.9899], ["Al", 0.1349, 0.7131, 0.0224], ["O", 0.646, 0.9946, 0.2585], ["O", 0.9114, 0.3577, 0.4244], ["O", 0.8684, 0.6888, 0.9324], ["Al", 0.3595, 0.1612, 0.2903], ["Al", 0.5768, 0.6786, 0.135], ["O", 0.1667, 0.7292, 0.3836], ["O", 0.6498, 0.9762, 0.5452], ["Al", 0.6381, 0.8223, 0.5219], ["O", 0.0003, 0.7058, 0.7075], ["Zn", 0.9398, 0.5388, 0.9679], ["Zn", 0.7586, 0.1611, 0.8203], ["Zn", 0.5585, 0.3339, 0.2313], ["O", 0.3899, 0.3977, 0.2596], ["Al", 0.3712, 0.8989, 0.3962], ["Al", 0.8813, 0.5988, 0.244], ["O", 0.7974, 0.8959, 0.9602], ["O", 0.1018, 0.0863, 0.8359], ["Zn", 0.2225, 0.6584, 0.7808], ["Al", 0.1727, 0.9658, 0.6085], ["O", 0.6029, 0.6339, 0.4679], ["O", 0.8756, 0.8722, 0.7493], ["O", 0.2396, 0.9174, 0.4782]]}, "run_times": ["r²SCAN and HSE06 on the channel's crystal in our DFT code (8 atoms): 8 s on 16 vCPUs (Intel Xeon).", "melt and quench of the insulator on the channel with PET-MAD, 10 runs (300 atoms): 749 to 1,697 s each on 16 vCPUs (AMD EPYC, Intel Xeon).", "r²SCAN relaxation of the stack in our DFT code, 10 runs (396 atoms): 155 to 373 s each on 16 vCPUs (AMD EPYC, Intel Xeon).", "melt, quench and vibrations of the glass with PET-MAD, on its energy's gradient, 6 runs (132 atoms): 2,473 to 5,121 s each on 4 vCPUs (AMD EPYC, Intel Xeon).", "r²SCAN relaxation of the glass in our DFT code, 6 runs (132 atoms): 145 to 935 s each on 16 vCPUs (AMD EPYC, Intel Xeon).", "levels of the glass in our DFT code, once with HSE06 and twice with dielectric-dependent PBE0, 6 runs (132 atoms): 199 to 347 s each on 16 vCPUs (AMD EPYC, Intel Xeon)."]}